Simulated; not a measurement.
{"formula": "CsGdTe2", "space_group": "P6_3/mmc", "property": "band gap", "method": {"name": "HSE06, without phonons or spin–orbit coupling, but for the values that name the coupling", "program": "dft", "known_error": "In our tests on 150 semiconductors to which it gave 1 to 4 eV, HSE06 missed the measured gap by 0.3 eV on average, and was up to about 1 eV too narrow in ionic ones."}, "notes": ["Whether the gap is direct is judged in the zone of the magnetic cell, which is twice as large as the crystal's primitive cell and folds its bands.", "That is with the moments along c, and is only an estimate, since a magnet's band edges may be other states in the two methods.", "The remaining notes are on the crystal's structure and ground state.", "r²SCAN+rVV10 can choose the wrong magnetic order, or give one to a crystal that really has none."], "structure": {"cell": {"a": 4.536, "c": 17.704}, "sites": [["Cs", "2c", "1/3", "2/3", 0.25], ["Gd", "2a", 0, 0, 0], ["Te", "4f", "1/3", "2/3", 0.5966]], "relaxed_in": "r²SCAN+rVV10", "starting_structure": "a calculated one from the Alexandria database"}, "values": {"band_gap_eV": 1.98, "gap_type": "direct", "least_direct_gap_eV": 1.98, "band_gap_with_spin_orbit_eV": 1.72}, "ground_state": {"method": "r²SCAN+rVV10", "program": "dft", "energy_above_hull_meV_per_atom": 0, "band_gap_eV": 1.64, "band_gap_with_spin_orbit_eV": 1.38, "magnetic_order": "antiferromagnetic"}, "notes_on_the_results": {"notes": ["The gap with spin–orbit coupling is HSE06's, less the 0.26 eV that the coupling takes from the gap in r²SCAN+rVV10 on this structure."]}, "run_times": {"this_property": ["HSE06 single point with band energies (16 atoms, 18 k-points, bands at 8 k-points, spin-polarised): 1.8 min on 32 vCPUs (Intel Xeon).", "PBEsol+U single point (16 atoms, 6 k-points, spin-polarised): 19 s on 4 vCPUs (Intel Xeon).", "HSE06 single point (16 atoms, 18 k-points, spin-polarised): 55 s on 32 vCPUs (Intel Xeon).", "Together these used 87 vCPU-minutes."]}}